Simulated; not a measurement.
{"formula": "Sr2YbRuO6", "space_group": "P2_1/c", "property": "band gap and magnetic moments under pressure", "method": {"name": "r²SCAN, from cells of slightly less and more volume with the shape and atoms relaxed, at 0 K", "program": "dft", "known_error": "In our tests of r²SCAN on nine mostly stiff crystals without moments, the gap's dE/d ln V was on average 1.0 eV from the measured one and its dE/dP 7 meV per GPa, though a soft crystal's error per GPa can be many times that, and those tests say nothing of a magnet's slopes."}, "notes": ["The slopes leave out spin–orbit coupling, which can change them.", "The remaining notes are on the crystal's structure and ground state.", "r²SCAN binds trivalent Yb too weakly, by about 0.6 eV for each Yb atom beyond its usual error, and divalent YbCl₂ by 0.4, in our tests against measurement. It also puts Yb's filled 4f levels too high, which narrows the gap of a compound of divalent Yb or closes it.", "Beside the open 4f shell of trivalent Ce, Eu or Yb, the gap in r²SCAN usually opens at the 4f levels, and was 4 to 8 times too narrow in our tests on five oxides.", "With spin–orbit coupling a gap in r²SCAN is usually too narrow, so it needn't be nearer the real one than the gap without.", "The magnetic orders were compared without spin–orbit coupling, which is strong on Ru, and can change which is lowest.", "r²SCAN can choose the wrong magnetic order, or give one to a crystal that really has none."], "caution": "Some of these results are doubtful; see the notes after them.", "values": {"gap_slope_with_pressure_meV_per_GPa": 10.3, "gap_slope_with_log_volume_eV": -1.59, "least_direct_gap_slope_with_log_volume_eV": -1.49, "log_moment_slope_with_log_volume": 0.08, "hydrostatic_bulk_modulus_GPa": 154}, "structure": {"cell": {"a": 5.742, "b": 5.745, "c": 9.918, "beta": 125.07}, "sites": [["Sr", "4e", 0.2569, 0.029, 0.7509], ["Yb", "2a", 0, 0, 0], ["Ru", "2d", 0.5, 0, 0.5], ["O", "4e", 0.1976, 0.0143, 0.2645], ["O", "4e", 0.2673, 0.7052, 0.0342], ["O", "4e", 0.3343, 0.2307, 0.0365]], "relaxed_in": "r²SCAN", "starting_structure": "a calculated one from the Materials Project"}, "ground_state": {"method": "r²SCAN", "program": "dft", "energy_above_hull_meV_per_atom": 0, "band_gap_eV": 0.79, "band_gap_with_spin_orbit_eV": 0.69, "magnetic_order": "antiferromagnetic"}, "notes_on_the_results": {"notes": ["With 2% less and more volume (steps of 0.02 in ln V), and the shape and atoms relaxed, in the same magnetic order, the pressure changes by +3.22 and −2.94 GPa, which is a bulk modulus of 154 GPa. Each 1% of volume changes a by 0.30%, b by 0.36% and c by 0.33%, and the angles too.", "The r²SCAN gap changes by +28 meV when squeezed and by −35 meV when stretched, so dE/d ln V is −1.59 eV and dE/dP is 10.3 meV per GPa.", "The least direct gap changes by +27 meV when squeezed and by −33 meV when stretched, so its dE/d ln V is −1.49 eV and its dE/dP is 9.7 meV per GPa.", "The integral of the spin density's size, which is 0.39 μB per atom, changes by −0.17% when squeezed and by +0.14% when stretched, so d ln m/d ln V is 0.08.", "Its elastic constants didn't settle whether the structure is mechanically stable, and these results are for it with its symmetry kept.", "The remaining notes are on the crystal's structure and ground state.", "The ground state's band edges weren't searched for again with spin–orbit coupling, so its gap with that may be too wide."]}, "run_times": {"this_property": ["r²SCAN relaxation in a fixed cell, 6 runs (40 atoms, 75 k-points, spin-polarised): from 8.0 min (4 steps) to 21 min (11 steps) on 16 vCPUs (AMD EPYC), summing to 89 min.", "r²SCAN relaxation in a fixed cell, 3 runs (40 atoms, 75 k-points, spin-polarised): from 20 min to 28 min (both of those: 7 steps) on 32 vCPUs (AMD EPYC), summing to 77 min.", "r²SCAN relaxation in a fixed cell, with its SCF unconverged, 3 runs (40 atoms, 75 k-points, spin-polarised): 5.7 to 7.3 min each on 16 vCPUs (AMD EPYC), summing to 19 min.", "r²SCAN single point with band energies, 3 runs (40 atoms, 75 k-points, spin-polarised): from 4.0 min (bands at 28 k-points) to 11 min (bands at 44 k-points) on 16 vCPUs (AMD EPYC), summing to 21 min.", "Together these used 75 vCPU-hours."]}}